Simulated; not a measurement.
{"formula": "Ce2NiGa12", "space_group": "P4/nbm", "property": "magnetic ground state among collinear orders", "method": {"name": "r²SCAN", "program": "dft", "known_error": "On compounds of Ce, Yb and the actinides in our tests, it told rightly whether a magnet has a net moment or is an antiferromagnet in 29 of 41, and gave moments to 30 of 43 that have no magnetic order. Its competing phases and elements may have used any of our builds. Put on one zero, their energies agreed within 0.13 meV per atom in nine of ten, but about one magnetic run in fifty ended in another state."}, "notes": ["The moments are spins alone, and a site's is that within a sphere whose radius is about 0.4 of its atom's shortest bond.", "r²SCAN leaves the 4f electron of trivalent Ce at the Fermi level, which can make an insulator a metal. A partly filled 4f shell has several states in r²SCAN, and a calculation can end in one that is up to 0.1 eV per atom above the lowest.", "r²SCAN can give a metal moments that are too large, or that the real one lacks, and can choose the wrong order.", "The moment on Ce is the spin alone, without the orbital moment, which opposes the spin and is usually larger."], "caution": "Some of these results are doubtful; see the notes after them.", "structure": {"origin_choice": 2, "cell": {"a": 6.02, "c": 15.37}, "sites": [["Ce", "4h", 0.75, 0.25, 0.2432], ["Ni", "2c", 0.75, 0.25, 0], ["Ga", "4g", 0.25, 0.25, 0.1811], ["Ga", "4g", 0.25, 0.25, 0.3401], ["Ga", "8m", 0.0003, 0.9997, 0.0832], ["Ga", "8m", 0.0718, 0.9282, 0.5718]], "relaxed_in": "r²SCAN", "starting_structure": "a measured one from the Crystallography Open Database"}, "values": {"magnetic_order": "antiferromagnetic", "kind_of_order_is_decided_in_this_method": true, "net_moment_μB_per_formula_unit": 0.0, "site_moments_μB": {"Ce": [0.97, -0.97]}, "list_of_orders": [{"order": "the ground state's order (spins opposed in half of the Ce–Ce pairs at 4.26 Å, none at 7.43 Å and none at 7.92 Å)", "energy_meV_per_magnetic_atom": -19.4}, {"order": "spins opposed in half of the Ce–Ce pairs at 4.26 Å, none at 7.43 Å and all at 7.92 Å", "energy_meV_per_magnetic_atom": -19.3}, {"order": "spins opposed in half of the Ce–Ce pairs at 4.26 Å, all at 7.43 Å and none at 7.92 Å", "energy_meV_per_magnetic_atom": -19.0}, {"order": "spins opposed in half of the Ce–Ce pairs at 4.26 Å, all at 7.43 Å and all at 7.92 Å", "energy_meV_per_magnetic_atom": -18.9}, {"order": "spins opposed in all of the Ce–Ce pairs at 4.26 Å, all at 7.43 Å and all at 7.92 Å", "energy_meV_per_magnetic_atom": -2.5}, {"order": "parallel spins", "energy_meV_per_magnetic_atom": 0}]}, "measured": ["The measured magnetic order of its Ce atoms is antiferromagnetic, on a single crystal, at low temperature (Cho et al., Chemistry of Materials, 2008).", "A real order can be non-collinear, or repeat over a longer distance than any of the few arrangements that are calculated."], "ground_state": {"method": "r²SCAN", "program": "dft", "energy_above_hull_meV_per_atom": 0}, "notes_on_the_results": {"notes": ["By their coarse meshes of k-points, the list's energies can be several meV off.", "Spins are opposed in half of the Ce–Ce pairs at 4.26 Å and in half at 6.02 Å. The spins form (100) layers 3.0 Å apart, two up and two down.", "This is the lowest state found from 18 collinear starts. The list's distances and energies, per Ce, are from rougher runs with fewer k-points, on the structure relaxed from parallel spins. With the two compared states relaxed and with the full k-points, this state lies 4.0 meV per Ce below parallel spins. The list leaves out further states, from −17.9 up.", "In its magnetic order, a distortion shifts atoms by up to 0.01 Å, which is averaged out in the structure that is given."]}}